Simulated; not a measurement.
{"formula": "TiNi14Ga", "space_group": "P4/mmm", "property": "Bader charges", "method": {"name": "r²SCAN, with Bader's analysis of the density", "program": "our DFT code", "known_error": "In our tests on over 100 crystals, our DFT code's and VASP's mean charges of an element differed by 0.01 e in the median, and by about 0.3 e at most, in perchlorates, where our DFT code's match a calculation with all the electrons."}, "notes": ["Sites are numbered by element in the order of the structure's list, and are given only where an element's atoms differ by 0.05 e or more.", "A Bader charge is not an oxidation state: in a salt it's usually smaller, and in an alloy it also counts how the atoms share the space.", "Our own script averages the atoms' charges, and gives any maximum of the density on a bond between two like atoms of a non-metal or metalloid to those atoms.", "Electrons between the atoms, as in an electride, count as an atom's unless the density has a maximum there.", "The remaining notes are on the crystal's structure and ground state.", "r²SCAN can give a metal moments that are too large, or that the real one lacks, and can choose the wrong order."], "structure": {"cell": {"a": 4.973, "c": 7.052}, "sites": [["Ti", "1a", 0, 0, 0], ["Ni", "1b", 0, 0, 0.5], ["Ni", "1d", 0.5, 0.5, 0.5], ["Ni", "2e", 0, 0.5, 0.5], ["Ni", "2f", 0, 0.5, 0], ["Ni", "8r", 0.2503, 0.2503, 0.2565], ["Ga", "1c", 0.5, 0.5, 0]], "relaxed_in": "r²SCAN", "starting_structure": "a calculated one from the Alexandria database"}, "values": {"mean_charges_e": {"Ti": 1.42, "Ni": -0.14, "Ga": 0.47}, "charges_of_unlike_sites_e": {"Ni1": 0.06, "Ni2": -0.01, "Ni3": -0.02, "Ni4": -0.31, "Ni5": -0.16}, "mean_basin_volumes_Å3": {"Ti": 8.8, "Ni": 11.0, "Ga": 10.9}}, "ground_state": {"method": "r²SCAN", "program": "our DFT code", "energy_above_hull_meV_per_atom": 45, "magnetic_order": "ferromagnetic"}, "run_times": {"this_property": ["Our DFT code, r²SCAN single point with Bader charges (16 atoms, 1,176 k-points, spin-polarised): 3.2 min on 16 vCPUs (Intel Xeon)."]}}